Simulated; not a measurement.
{"formula": "CuTa2O6", "space_group": "Immm", "property": "band gap and magnetic moments under pressure", "method": {"name": "r²SCAN, from cells of slightly less and more volume with the shape and atoms relaxed, at 0 K", "program": "dft", "known_error": "In our tests of r²SCAN on nine mostly stiff crystals without moments, the gap's dE/d ln V was on average 1.0 eV from the measured one and its dE/dP 7 meV per GPa, though a soft crystal's error per GPa can be many times that, and those tests say nothing of a magnet's slopes."}, "notes": ["The slopes leave out spin–orbit coupling, which can change them.", "The remaining notes are on the crystal's structure and ground state.", "r²SCAN can choose the wrong magnetic order, or give one to a crystal that really has none."], "caution": "Some of these results are doubtful; see the notes after them.", "structure": {"cell": {"a": 7.452, "b": 7.548, "c": 7.563}, "sites": [["Cu", "2a", 0, 0, 0], ["Cu", "2c", 0.5, 0.5, 0], ["Ta", "8k", 0.25, 0.25, 0.25], ["O", "8l", 0, 0.3039, 0.206], ["O", "8m", 0.1922, 0, 0.1775], ["O", "8n", 0.313, 0.316, 0]], "relaxed_in": "r²SCAN", "starting_structure": "a calculated one from the Materials Project"}, "values": {"gap_slope_with_pressure_meV_per_GPa": 0.5, "gap_slope_with_log_volume_eV": -0.09, "least_direct_gap_slope_with_log_volume_eV": 0.12, "log_moment_slope_with_log_volume": 0.17, "hydrostatic_bulk_modulus_GPa": 204}, "ground_state": {"method": "r²SCAN", "program": "dft", "energy_above_hull_meV_per_atom": 20, "band_gap_eV": 1.29, "band_gap_with_spin_orbit_eV": 1.28, "magnetic_order": "antiferromagnetic"}, "notes_on_the_results": {"notes": ["With 2% less and more volume (steps of 0.02 in ln V), and the shape and atoms relaxed, in the same magnetic order, the pressure changes by +4.24 and −3.91 GPa, which is a bulk modulus of 204 GPa. Each 1% of volume changes a by 0.31%, b by 0.36% and c by 0.33%.", "The r²SCAN gap changes by 0 meV when squeezed and by −4 meV when stretched, so dE/d ln V is −0.09 eV and dE/dP is 0.5 meV per GPa. The two sides differ, so that slope is rough.", "The least direct gap changes by −4 meV when squeezed and by 0 meV when stretched, so its dE/d ln V is 0.12 eV and its dE/dP is −0.6 meV per GPa. The two sides differ, so that slope is rough.", "The integral of the spin density's size, which is 0.12 μB per atom, changes by −0.35% when squeezed and by +0.34% when stretched, so d ln m/d ln V is 0.17.", "A slope of under 1 eV in the volume is within the method's error, so even its sign is unsure.", "The remaining notes are on the crystal's structure and ground state.", "Another structure of this formula, one from OQMD in space group Pmmm, lies 17 meV per atom below the crystal.", "Without a U, the gap in r²SCAN of a compound with moments on an open d shell can be several times too narrow."]}, "run_times": {"this_property": ["r²SCAN relaxation in a fixed cell, 6 runs (36 atoms, 96 k-points, spin-polarised): from 49 s (3 steps) to 3.3 min (4 steps) on 16 vCPUs, summing to 10 min.", "r²SCAN single point with band energies, 3 runs (36 atoms, 96 k-points, bands at 47 k-points, spin-polarised): 50 to 60 s each on 16 vCPUs (AMD EPYC), summing to 2.7 min.", "Together these used 3.5 vCPU-hours."]}}